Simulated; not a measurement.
{"formula": "Sc2Zr8O19", "space_group": "P-4m2", "property": "relaxed structure and formation energy", "method": {"name": "r²SCAN", "program": "dft", "known_error": "On oxides and halides in our tests, it missed measured formation enthalpies by 0.07 eV per atom and volumes by 1% on average. Its competing phases and elements may have used any of our builds. Put on one zero, their energies agreed within 0.13 meV per atom in nine of ten, but about one magnetic run in fifty ended in another state."}, "notes": ["A learned potential took the relaxation's first steps, and DFT finished it. No distortion of lower symmetry was looked for, except any that an order of spins or orbitals brings, so the crystal may be unstable against one.", "The hull is built from a list of measured and predicted phases of these elements, in the same method. Most of those were relaxed by a learned potential and then loosely by DFT, which in a few left the potential's cell as it was.", "In our tests the cohesive energies of 22 transition metals missed by 0.4 eV per atom on average, and a compound carries its elements' errors in proportion.", "A label such as Zr1 counts that element's sites, in the structure's order.", "The formation energy is relative to hcp Sc (ferromagnetic in r²SCAN, unlike the real metal; the moments lower that metal by about 40 meV per Sc atom), ω-Zr (lower in r²SCAN than its usual form) and O₂ molecules.", "Our list of phases has no other structure of this formula, so none was compared.", "The relaxed crystal is itself among the listed phases, one from the Materials Project.", "The gap in r²SCAN is typically 20 to 30% too narrow, by our tests."], "values": {"formation_energy_eV_per_atom": -3.685, "energy_above_hull_meV_per_atom": 77, "cohesive_energy_eV_per_atom": 7.39, "band_gap_eV": 3.05, "gap_is_direct": false, "least_direct_gap_eV": 3.2, "density_g_per_cm3": 5.66, "volume_Å3_per_atom": 11.37, "magnetic_order": "none", "dimensions_of_bonding": 3, "is_polar": false, "nearest_neighbours_Å": {"Sc–O": 1.96, "Zr–O": 2.07}, "neighbours": {"Sc": "6 O (2 at 1.96, 2 at 2.24 and 2 at 2.26 Å, the nearest two 133° apart)", "Zr1, Zr2 and Zr4": "8 O at 2.09 to 2.38 Å [distorted ZrO₈ cube]", "Zr3": "8 O (4 at 2.07 to 2.08 and 4 at 2.37 to 2.41 Å) [distorted ZrO₈ cube]", "O1, O2, O4, O5, O8 and O9": "4 Zr at 2.10 to 2.34 Å", "O3": "4 Sc at 2.24 Å", "O6 and O10": "4 Zr (2 at 2.08 to 2.09 and 2 at 2.37 to 2.38 Å, the nearest two 119 to 120° apart)", "O7": "2 Sc at 1.96 Å (133° apart) and 2 Zr at 2.41 Å", "O11": "2 Zr at 2.07 Å and 2 Sc at 2.26 Å"}, "shortest_distances_of_other_pairs_Å": {"Sc–Zr": 3.49, "Sc–Sc": 3.6, "Zr–Zr": 3.6}, "lowest_mixture_of_other_formulas": [{"formula": "ZrO2", "space_group": "P2_1/c", "share_of_atoms": 0.828, "formation_energy_eV_per_atom": -3.742, "structure_is_from": "the Materials Project"}, {"formula": "Sc2O3", "space_group": "Ia-3", "share_of_atoms": 0.172, "formation_energy_eV_per_atom": -3.857, "structure_is_from": "the Materials Project"}], "energy_above_that_mixture_meV_per_atom": 77}, "structure": {"cell": {"a": 3.597, "c": 25.477}, "sites": [["Sc", "2g", 0, 0.5, 0.4479], ["Zr", "2g", 0, 0.5, 0.05], ["Zr", "2g", 0, 0.5, 0.2519], ["Zr", "2g", 0, 0.5, 0.6458], ["Zr", "2g", 0, 0.5, 0.8495], ["O", "1a", 0, 0, 0], ["O", "1b", 0.5, 0.5, 0], ["O", "1c", 0.5, 0.5, 0.5], ["O", "2e", 0, 0, 0.1048], ["O", "2e", 0, 0, 0.2091], ["O", "2e", 0, 0, 0.313], ["O", "2e", 0, 0, 0.4172], ["O", "2f", 0.5, 0.5, 0.0962], ["O", "2f", 0.5, 0.5, 0.1939], ["O", "2f", 0.5, 0.5, 0.2934], ["O", "2f", 0.5, 0.5, 0.3942]], "relaxed_in": "r²SCAN", "before_relaxation": {"source": "a calculated one from the Alexandria database", "space_group": "P-4m2", "cell": {"a": 3.639, "c": 25.77}, "sites": [["Sc", "2g", 0, 0.5, 0.4483], ["Zr", "2g", 0, 0.5, 0.05], ["Zr", "2g", 0, 0.5, 0.2521], ["Zr", "2g", 0, 0.5, 0.6454], ["Zr", "2g", 0, 0.5, 0.8495], ["O", "1a", 0, 0, 0], ["O", "1b", 0.5, 0.5, 0], ["O", "1c", 0.5, 0.5, 0.5], ["O", "2e", 0, 0, 0.1049], ["O", "2e", 0, 0, 0.2094], ["O", "2e", 0, 0, 0.3135], ["O", "2e", 0, 0, 0.418], ["O", "2f", 0.5, 0.5, 0.0961], ["O", "2f", 0.5, 0.5, 0.1938], ["O", "2f", 0.5, 0.5, 0.2935], ["O", "2f", 0.5, 0.5, 0.3946]]}}, "notes_on_the_results": {"notes": ["Through its 6 O, Sc shares edges with 2 Sc and 4 Zr, and corners with 6 Sc (Sc–O–Sc 111 to 133°). Through their 8 O, Zr1, Zr2 and Zr4 each share edges with 12 Zr. Through its 8 O, Zr3 shares edges with 4 Sc and 8 Zr.", "No moments survive from a start with parallel spins.", "The band gap is indirect, from a point near k = (0.11, 0, 0) to A. The least direct gap lies at A. Here k is in the reciprocal axes of the conventional cell."]}, "run_times": {"relaxation_and_ground_state": ["The learned potential PET-MAD, first guess at the structure, which DFT may not use (29 atoms): 19 s on 4 vCPUs (AMD EPYC).", "r²SCAN single point, 2 runs (29 atoms): 27 s (49 k-points, spin-polarised) and 66 s (128 k-points) on 4 vCPUs (AMD EPYC).", "r²SCAN relaxation (29 atoms, 49 k-points, 5 steps): 10 s on 16 vCPUs (AMD EPYC).", "r²SCAN single point with band energies (29 atoms, 49 k-points, bands at 45 k-points): 15 s on 16 vCPUs (AMD EPYC).", "r²SCAN single point with band energies, 5 runs (29 atoms, 49 k-points): from 23 s to 42 s (both of those: bands at 12 k-points) on 4 vCPUs (AMD EPYC), summing to 2.8 min.", "Together these used 25 vCPU-minutes."]}}